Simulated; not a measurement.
{"formula": "WOBr4", "space_group": "I4", "property": "point defect", "of": {"defect": "Tb on W's site"}, "method": {"name": "DD-RSH-CAM supercell at one k-point, with the atoms held where r²SCAN+rVV10 left them after a search in PBEsol, and corrected for its size, with the 4f electrons of Tb held in the core, as many as Tb³⁺ has", "program": "VASP 6.6.1, with our DFT code for the band gap and the permittivities, and pydefect 0.10.1 for the correction", "known_error": "This sort of defect wasn't checked systematically, but donors' levels deeper than 0.1 eV were 0.4 eV from measured ones on average, and anion vacancies' 0.2 eV; any level at which the 4f shell of Tb gains or loses an electron is missing, and so is any charge that needs one."}, "notes": ["Charges from −1 to −3 were calculated, in a supercell of 48 atoms whose images lie 11.9 Å apart. There, at one mean-value k-point, away from Γ, VASP relaxed seven defect structures with PBEsol, and then, with r²SCAN+rVV10, the best at each charge that the defect held. A relaxation stops, often at its first step in the second functional, once it is predicted to gain under 4 meV more in the first or 8 meV in the second, and that gain is counted. One that runs out of steps may have up to 50 meV left. The size correction (after Kumagai and Oba) uses a static permittivity of 8.2 to 9.4 by axis.", "This Tb has no valence electron left to give once the defect's charge is −3, so at −1 the further holes are on the host's atoms. Only the nearest neighbours are listed, so longer bonds may be left out.", "The remaining notes are on the crystal's structure and ground state.", "The gap of a halide in r²SCAN+rVV10 is typically 25 to 35% too narrow, by our tests.", "With spin–orbit coupling a gap in r²SCAN+rVV10 is usually too narrow, so it needn't be nearer the real one than the gap without."], "caution": "Some of these results are doubtful; see the notes after them.", "structure": {"cell": {"a": 9.03, "c": 3.85}, "sites": [["W", "2a", 0, 0, 0], ["O", "2a", 0, 0, 0.4557], ["Br", "8c", 0.0715, 0.7388, 0.9377]], "relaxed_in": "r²SCAN+rVV10", "starting_structure": "a calculated one from the Materials Project"}, "values": {"host_band_gap_eV": 2.27, "stable_charges": [0, -1, -2, -3], "further_charges_may_be_stable": true, "transition_levels": [{"charges": "0/-1", "above_valence_band_eV": 0.22, "below_conduction_band_eV": 2.05, "kind": "shallow acceptor"}, {"charges": "-1/-2", "above_valence_band_eV": 1.99, "below_conduction_band_eV": 0.29}, {"charges": "-2/-3", "above_valence_band_eV": 2.22, "below_conduction_band_eV": 0.06}]}, "ground_state": {"method": "r²SCAN+rVV10", "program": "our DFT code", "energy_above_hull_meV_per_atom": 0, "magnetic_order": "none"}, "notes_on_the_results": {"notes": ["VASP then ran DD-RSH-CAM on three of the defect's structures and on the perfect cell, with the atoms held. Those are the states that were stable in r²SCAN or might become so, and the hybrid hasn't tested any other charge. The valence-band top is the perfect cell's highest level, moved by r²SCAN's step from its k-point to the true top, and the gap of 2.3 eV is DD-RSH-CAM's by our DFT code. These values leave out spin–orbit coupling, which narrows the ground state's gap by 0.21 eV. DD-RSH-CAM's share of exact exchange falls from 100% at short range to 16% at long range, which is the inverse of the crystal's electronic permittivity, and is half way between at 0.4 Å. Where a band edge is made of d levels whose shell isn't full, DD-RSH-CAM's gap can be far too wide: by 1 to 3 eV in the monoxides from MnO to NiO (Liu et al., 2020, J. Phys.: Condens. Matter 32, 015502). In our tests it is 0.7 eV too wide in TiO₂, whose shell is empty, and in LiCoO₂, whose cobalt has no moment, it is 6.5 eV where HSE06 gives 4.2.", "As the Fermi level rises through the gap, the defect's charge goes from 0 to −1, then −2, then −3. (0/−1) is shallow: no supercell had that charge, and a hydrogen-like model with a calculated band mass of 1.3 free-electron masses binds it by roughly 0.22 eV. (−1/−2) lies 1.99 eV above the valence-band top and 0.29 eV below the conduction-band bottom. (−2/−3) lies 2.22 eV above the valence-band top and 0.06 eV below the conduction-band bottom. No positive state was found to be stable in the gap.", "Counting from the valence-band top, the study from r²SCAN+rVV10's energies, in HSE06's gap of 1.8 eV, has (0/−1) shallow, about 0.22 eV from the valence-band top by a hydrogen-like model; (−1/−2) at 1.43 eV; (−2/−3) at 1.75 eV. That puts (−1/−2) 0.37 eV and (−2/−3) 0.05 eV below HSE06's conduction-band bottom.", "At a charge of −3, it has 2 O at 2.17 Å and 4 Br at 2.76 Å, where W had 2 O at 1.75 to 2.10 Å and 4 Br at 2.46 Å. At a charge of −2, with one unpaired electron and 90% of the atoms' spin on two Br, it has 2 O at 2.16 to 2.21 Å and 4 Br at 2.66 to 2.88 Å, where W had 2 O at 1.75 to 2.10 Å and 4 Br at 2.46 Å, and lies 0.5 Å off the site. At a charge of −1, it has 2 O at 2.18 to 2.22 Å and 4 Br at 2.62 to 3.04 Å, where W had 2 O at 1.75 to 2.10 Å and 4 Br at 2.46 Å, and lies 0.7 Å off the site, and 2 Br atoms have moved 0.7 to 0.9 Å off their sites, and two Br have formed a bond of 2.34 Å.", "At a charge of −2, DD-RSH-CAM leaves a force of 1.8 eV/Å, net of any in the perfect cell, on an atom, so that state might gain up to some tenths of an eV by relaxing.", "The 4f electrons of Tb are held in the core, so any band edge, level or trapping that they would bring is left out. No run was made at a charge of 0, so a deeper state there isn't ruled out. No run was made at a positive charge, since the search stops where PBEsol shows no level of the defect's own for more holes, so such a state isn't ruled out. That near the conduction-band bottom, and at so high a charge, (−1/−2) and (−2/−3) may not lie in the gap at all, given the error of the correction for the cell's size.", "A shallow level's depth isn't the hybrid's own, since the model takes its mass and permittivity from the study in r²SCAN. The charge −2 is stable by only 0.12 eV, which is within this method's error, so it may not be stable at all. In the study in r²SCAN, one hole traps itself in the perfect crystal by 0.31 eV, which is more than a shallow level here binds it. So it may trap itself beside the defect too, and that level be deeper."]}, "run_times": {"this_property": ["Our DFT code, r²SCAN DFPT permittivity and Born charges with their ground state (6 atoms, 160 k-points, further k-points of its own for the field's response): 9 s on 16 vCPUs (AMD EPYC).", "Our DFT code, RPA@r²SCAN dielectric matrix at one q-point with its ground state (6 atoms, 3 k-points, 655 empty bands, 150 eV screening cutoff): 29 s on 16 vCPUs (Intel Xeon).", "Our DFT code, DD-RSH-CAM single point (6 atoms, 162 k-points): 97 s on 16 vCPUs (Intel Xeon).", "Our DFT code, DD-RSH-CAM's screened stand-in single point with band energies (6 atoms, 162 k-points, bands at 1 k-point): 3.8 min on 16 vCPUs (Intel Xeon).", "Our DFT code, r²SCAN single point, 2 runs (6 atoms): 5 s (81 k-points) and 14 s (320 k-points) on 4 vCPUs (AMD EPYC).", "Our DFT code, r²SCAN single point with band energies, 2 runs (6 atoms, 81 k-points): 7 s (bands at 18 k-points) and 14 s (bands at 79 k-points) on 4 vCPUs (AMD EPYC).", "Our DFT code, HSE06 single point with band energies (6 atoms, 162 k-points, bands at 1 k-point): 37 s on 16 vCPUs (AMD EPYC).", "Our DFT code, r²SCAN single point with band energies (6 atoms, 192 k-points, bands at 4 k-points): 12 s on 4 vCPUs (Intel Xeon).", "Our DFT code, r²SCAN DFPT Γ-point phonons, permittivity and Born charges with their ground state (6 atoms, 160 k-points, further k-points of its own for the field's response): 20 s on 16 vCPUs (Intel Xeon).", "pydefect, finite-size charge corrections, 13 runs: 2 to 3 s each on 4 vCPUs, summing to 27 s.", "Its runs, timed or not, include those on the perfect crystal, and the semilocal search for the defect's structures."]}}